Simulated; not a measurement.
{"formula": "YVSbO6", "space_group": "Cc", "property": "magnetic ground state among collinear orders", "method": {"name": "r²SCAN+U (U = 1 eV on V)", "program": "dft", "known_error": "On oxides and halides with a U in our tests, it told rightly whether a magnet has a net moment or is an antiferromagnet in 158 of 184, missed measured ordered moments by 0.3 μB on average, and gave an order to 10 of 11 that really have none. Its competing phases and elements may have used any of our builds. Put on one zero, their energies agreed within 0.13 meV per atom in nine of ten, but about one magnetic run in fifty ended in another state."}, "notes": ["The moments are spins alone, and a site's is that within a sphere whose radius is about 0.4 of its atom's shortest bond.", "A label such as O1 counts that element's sites, in the structure's order.", "The values with spin–orbit coupling rest on a further run, with no atom moved and the spins started along c. All the others leave it out.", "A U can give moments to a compound with one d electron that really has none, as it does the metal SrVO₃, and VO₂, whose ions really pair.", "With a U, an order of the d orbitals can distort a crystal far more than it really does."], "caution": "Some of these results are doubtful; see the notes after them.", "structure": {"cell": {"a": 5.175, "b": 8.843, "c": 9.722, "beta": 90.5}, "sites": [["Y", "4a", 0, 0.0026, 0], ["V", "4a", 0.0013, 0.3305, 0.2498], ["Sb", "4a", 0.4924, 0.1678, 0.2502], ["O", "4a", 0.1281, 0.4928, 0.3582], ["O", "4a", 0.1721, 0.1825, 0.3616], ["O", "4a", 0.1729, 0.1799, 0.8613], ["O", "4a", 0.3052, 0.322, 0.1392], ["O", "4a", 0.3187, 0.3134, 0.6423], ["O", "4a", 0.3525, 0.0019, 0.1381]], "relaxed_in": "r²SCAN+U (U = 1 eV on V)", "starting_structure": "a calculated one from the Alexandria database"}, "values": {"magnetic_order": "ferromagnetic", "kind_of_order_is_decided_in_this_method": false, "net_moment_μB_per_formula_unit": 1.0, "magnetisation_T": 0.1, "site_moments_μB": {"V": 0.81, "O1": -0.03, "O5": -0.03}, "with_spin_orbit": {"sizes_of_spin_moments_μB": {"V": 0.81}, "net_spin_moment_μB_per_formula_unit": 1.0}, "without_it_on_the_same_k_points": {"sizes_of_spin_moments_μB": {"V": 0.81}, "net_spin_moment_μB_per_formula_unit": 1.0}, "list_of_orders": [{"order": "parallel spins", "energy_meV_per_magnetic_atom": 0}, {"order": "spins opposed in none of the V–V pairs at 5.12 Å and half at 5.67 Å", "energy_meV_per_magnetic_atom": 0.3}, {"order": "spins opposed in none of the V–V pairs at 5.12 Å and all at 5.67 Å", "energy_meV_per_magnetic_atom": 0.6}, {"order": "spins opposed in all of the V–V pairs at 5.12 Å and all at 5.67 Å", "energy_meV_per_magnetic_atom": 1.8}]}, "ground_state": {"method": "r²SCAN+U", "program": "dft", "energy_above_hull_meV_per_atom": 66}, "notes_on_the_results": {"notes": ["By their coarse meshes of k-points, the list's energies can be several meV off.", "The crystal's relaxation began in space group P-31c with 18 atoms in the primitive cell, and didn't keep that symmetry.", "The magnetic order is undecided, since the lowest states are too close to rank with confidence. One of them has opposed spins and no net moment, and the values are for another.", "This is the lowest state found from 13 collinear starts. The list's distances and energies, per V, are from rougher runs with fewer k-points, on the structure relaxed from parallel spins. With the full k-points, and relaxed only where that promised a gain, the best other state lies 0.3 meV per V higher. In the rougher runs, an opposed order at +1.9 meV per V has a gap in r²SCAN+U that is 0.17 eV wider than parallel spins'. The list leaves out further states, from +1.9 up.", "The electrons with a U may settle in several states, and this is the lowest that a search found in this cell. The orbitals with a U have less symmetry than the starting structure, and the atoms were free to follow. A run that starts from free atoms' orbitals, with high parallel spins, ends instead in a metal. That lies 25 meV per atom above the lowest state that a search of the orbitals finds, with both on a starting guess that a learned potential had relaxed and DFT hadn't."]}}